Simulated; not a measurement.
{"formula": "Ca2BiInO6", "space_group": "R-3", "property": "orbital make-up of the electronic states", "method": {"name": "r²SCAN, with Löwdin's projections of the states", "program": "our DFT code", "known_error": "In our tests on 61 crystals, our DFT code and VASP agreed within 0.05 eV on a centre and 1 point on a share nine times in ten, but another choice of orbitals often changes a share by 10 to 60% of itself, and typically moves a centre by 0.1 eV, or by 0.3 for an early metal's d and 0.7 for a metal's p."}, "notes": ["Our DFT code projects the states on free atoms' orbitals, made orthogonal by Löwdin's method, and our own script averages over energy, so counts and shares are approximate.", "A shell's centre is the mean energy of the middle 80% of its filled states, over all its element's atoms, and its marks are the means around their 10% and 90% points. Its count includes its share of the bonds, so a formally empty shell has one too.", "What a shell has below the lowest energy that is counted, as in the 2s bands of N, O and F, is left out, so its count can be short.", "Energies are from the valence-band top, and states are counted down to −12 eV, or −17 for Bi 6s and In 5s. A shell may have gaps between its marks, so its centre is a mean and needn't be a level. Weight in a distant band can pull a mark far out, and the centre too.", "The shares of the highest filled and the lowest empty state are means over any states that are degenerate with them. Those within 0.3 eV can differ, since a flatter band nearby can outweigh that state.", "The rest of the states lies in shells that aren't named, such as most elements' outer s, or in no orbital, as between the atoms. Most metals' empty p shells aren't projected on, so their neighbours' counts and shares take in part of that weight.", "The empty d shell of Ca is projected on for the shares, and not for the counts.", "The d shell of Ca is wide enough to take in part of the neighbours' states, so its weight in the filled states can be too high.", "These states are calculated without spin–orbit coupling, which would split Bi 6p and In 5p.", "The remaining notes are on the crystal's structure and ground state.", "The gap of an oxide of Zn, Cd, In or tetravalent Sn in r²SCAN is often half the real one."], "structure": {"cell": {"a": 5.766, "c": 14.188}, "sites": [["Ca", "6c", 0, 0, 0.2281], ["Bi", "3a", 0, 0, 0], ["In", "3b", 0, 0, 0.5], ["O", "18f", 0.0183, 0.4055, 0.7549]], "relaxed_in": "r²SCAN", "starting_structure": "a calculated one, made by putting other elements into a structure from the Materials Project or the Crystallography Open Database and relaxing it with the learned potential PET-OMat"}, "values": {"filled_shells": {"Bi 6s": {"electrons_per_atom": 0.9, "centre_eV": -8.19, "lower_mark_eV": -9.4, "upper_mark_eV": -7.0}, "Bi 6p": {"electrons_per_atom": 1.1, "centre_eV": -3.52, "lower_mark_eV": -4.9, "upper_mark_eV": -1.9}, "In 5s": {"electrons_per_atom": 0.6, "centre_eV": -5.11, "lower_mark_eV": -13.3, "upper_mark_eV": -2.1}, "In 5p": {"electrons_per_atom": 0.7, "centre_eV": -2.64, "lower_mark_eV": -4.5, "upper_mark_eV": -1.3}, "O 2p": {"electrons_per_atom": 5.1, "centre_eV": -1.37, "lower_mark_eV": -3.9, "upper_mark_eV": -0.3}}, "shares_within_0.3_eV_of_the_valence_band_top_percent": {"O 2p": 95, "Ca 3d": 2, "the rest": 3}, "shares_within_0.3_eV_of_the_conduction_band_bottom_percent": {"O 2p": 45, "Bi 6s": 20, "In 5s": 11, "Ca 3d": 2, "In 5p": 1, "the rest": 21}, "shares_of_the_highest_filled_state_percent": {"O 2p": 95, "Ca 3d": 1, "the rest": 4}, "shares_of_the_lowest_empty_state_percent": {"O 2p": 43, "Bi 6s": 19, "In 5s": 11, "Ca 3d": 2, "the rest": 25}}, "ground_state": {"method": "r²SCAN", "program": "our DFT code", "energy_above_hull_meV_per_atom": 43, "magnetic_order": "none"}, "notes_on_the_results": {"notes": ["The remaining notes are on the crystal's structure and ground state.", "The crystal lies 43 meV per atom above another structure of this formula, one from Alexandria in space group P2_1/c."]}, "run_times": {"this_property": ["Our DFT code, r²SCAN single point with density of states, 2 runs (10 atoms, 6×6×6 k-mesh, 12×12×12 k-mesh for the density of states): 10 to 18 s each on 16 vCPUs (AMD EPYC).", "Of these, the runs added for the analysis of the shells (methods run: r²SCAN) used 2.7 vCPU-minutes.", "Of these, the runs added for the analysis of the band edges (methods run: r²SCAN) used 4.8 vCPU-minutes.", "A calculation may also rest on runs that weren't added for it."]}}